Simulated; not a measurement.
{"material": "AlN with Lu on 16.7% of the cation sites, stress-free", "series": ["AlN with 8 X on cation sites, in a cell of 48 formula units, stress-free: the element X changes", "AlN with n Lu on cation sites, in a cell of 48 formula units, stress-free: the number n changes", "Wurtzites with 8 Lu on cation sites, in a cell of 48 formula units, stress-free: the host changes"], "method": "Plane-wave PAW DFT in our DFT code, with static nuclei, in a neutral periodic cell of 48 formula units, Al40Lu8N48. Structures were searched with the learned potential PET-MAD, which also proposed the steps, and relaxed on r²SCAN+rVV10's forces at the k-point (¼, ¼, ¼). Values in r²SCAN, PBEsol and LDA are each relaxed again in that functional, on its own lattice, and HSE06's are single points on the r²SCAN+rVV10 structures. Energies, gaps and charges are taken on four k-points that include Γ, after a search for lower electronic states, which also tries spin in the main method, and in the others if the gap is narrow. A gap is between the last filled and the first empty level there, a defect's included. The smooth cutoff is centred at 570 eV, or 510 eV in HSE06. The cell's size and c/a are free, and it keeps its hexagonal shape. The cations are in one fixed quasi-random arrangement. Coordinations are Hoppe's effective ones, with their weighted bond lengths. The dopants' and vacancies' sites aren't searched again in the reversed state, so it can differ in energy. Uniform reversal is a climbing elastic band on which the columns of atoms along c are held in step. The atoms are otherwise free. A barrier is its top over the starting state. That top wasn't tested for a second unstable direction, so a lower way may lie beside it. The polarisation is half the charge that a reversal moves along c, by Berry phases. Those phases, and the images' and the reversed state's energies, are at (¼, ¼, ¼). The steepest slope is the field along c at which the band's own path would run downhill throughout. Nothing is relaxed in a field, so it only estimates the intrinsic coercive field. Real films switch by nuclei and moving walls, at lower fields. The free path holds no atoms, and its barrier depends on the cell's size. It was searched with PET-MAD, on which its way between the saddles rests. The other methods have only the saddle that is highest in the main one.", "known_errors": ["The checks against measurements give mean differences, for r²SCAN+rVV10 unless another method is named. Our marks were set beforehand. A value's is in brackets, and changes between compositions or stresses have to be within 50% of their size, with 80% going the right way.", "The polarisation, against the remanent one of AlScN, AlBN, AlYN, AlGdN, GaScN and ZnMgO films: 7% off on 15 values (mark 10%); the changes are 37% off; 6 of 6 go the right way. This met our marks.", "The steepest slope of a uniform reversal's energy against its polarisation, in stress-free cells, against alloy films' coercive fields: 4.0 times as large on 9 values (mark 50%). This missed our marks. In clamped AlScN it's 6 times. Films switch by nuclei and moving walls.", "That slope's relative changes, against those of coercive fields: the changes are 39% off; 12 of 14 go the right way. This met our marks.", "Barriers have no measured values. Other dopants weren't checked, nor the effects of vacancies.", "VASP's r²SCAN+rVV10 differs by 1% on 6 barriers (of 228 meV per formula unit on average).", "In undoped crystals, on 24 barriers (of 409 meV per formula unit on average), the differences from the RPA are 3% for r²SCAN+rVV10, 4% for r²SCAN, 8% for PBEsol, 4% for LDA and 2% for HSE06.", "The free path is searched twice, the second time harder, and the lower sound one is kept. ", "Our DFT code warns that the Berry phases' mesh is coarse, but 2×2×4 k-points changed 7 polarisations by 0.2% at most.", "Another quasi-random arrangement of the dopants changed 12 uniform barriers by 4% on average, and 19 meV per formula unit at most."], "starting_state": {"r²SCAN+rVV10": {"a_A": 3.207, "c_A": 5.047, "c_over_a": 1.574, "mean_u": 0.3865, "least_and_most_buckling_of_a_column_A": [0.27, 0.67], "volume_per_cation_site_A3": 22.48, "by_element": {"Al": {"coordination": 4.0, "bond_A": 1.904, "bader_charge_e": 2.49}, "Lu": {"coordination": 4.0, "bond_A": 2.15, "bader_charge_e": 1.93}, "N": {"coordination": 3.8, "bond_A": 1.922, "bader_charge_e": -2.4}}}, "gap_eV": {"r²SCAN+rVV10": 4.15, "HSE06": 4.92}}, "uniform_reversal": {"by the layered hexagonal structure": {"motion": "Each buckled layer flattens, and buckles the other way.", "barrier_meV_per_formula_unit": {"r²SCAN+rVV10": 203.2, "r²SCAN": 213.4, "PBEsol": 163.1, "LDA": 160.4, "HSE06": 204.8}, "polarisation_uC_per_cm2": {"r²SCAN+rVV10": 121.8, "r²SCAN": 121.7, "PBEsol": 120.8, "LDA": 122.6}, "steepest_slope_as_a_field_there_and_back_MV_per_cm": {"r²SCAN+rVV10": [25.2, 25.0], "r²SCAN": [26.4, 26.2], "PBEsol": [21.0, 20.8], "LDA": [21.3, 21.6]}, "reversed_state's_energy_meV_per_formula_unit": {"r²SCAN+rVV10": 2.9, "r²SCAN": 2.9, "PBEsol": 2.5, "LDA": 2.6}, "r²SCAN+rVV10": {"anions'_mean_travel_against_the_cations_A": 1.144, "effective_charge_of_an_anion_over_that_travel_e": -2.99, "images": {"charge_switched_uC_per_cm2": [0.0, 7.7, 18.0, 32.8, 54.2, 83.8, 123.7, 161.7, 190.2, 211.1, 225.5, 235.9, 243.7], "energy_meV_per_formula_unit": [0.0, 12.4, 46.2, 97.4, 154.2, 193.9, 202.9, 193.5, 154.4, 98.8, 49.3, 15.4, 2.9], "largest_force_left_eV_per_A": 0.03}}, "top": {"r²SCAN+rVV10": {"a_A": 3.383, "c_A": 4.309, "c_over_a": 1.274, "mean_u": 0.5015, "least_and_most_buckling_of_a_column_A": [-0.01, 0.0], "volume_per_cation_site_A3": 21.36, "by_element": {"Al": {"coordination": 4.4, "bond_A": 1.962, "bader_charge_e": 2.51}, "Lu": {"coordination": 4.9, "bond_A": 2.168, "bader_charge_e": 1.93}, "N": {"coordination": 4.3, "bond_A": 1.984, "bader_charge_e": -2.42}}}, "gap_eV": {"r²SCAN+rVV10": 2.75, "HSE06": 3.59}}}}, "lowest_free_path_found": {"search": "PET-MAD relaxed 10 paths, towards 1 reversed state. The one that was kept, by its r²SCAN+rVV10 top, began as the route by the layered hexagonal structure, taken by single columns. It has 21 high summits in PET-MAD, of which r²SCAN+rVV10 refined 1.", "barrier_meV_per_formula_unit": {"r²SCAN+rVV10": 76.5, "r²SCAN": 73.6, "PBEsol": 73.8, "LDA": 76.9, "HSE06": 71.6}, "r²SCAN+rVV10": {"barrier_eV_per_cell": 3.67, "barrier_over_the_lowest_uniform_one": 0.38, "columns_at_the_top": {"under a fifth of the way": 13, "on their way": 1, "over four fifths of the way": 10}}, "top": {"r²SCAN+rVV10": {"a_A": 3.225, "c_A": 5.061, "c_over_a": 1.569, "mean_u": 0.4835, "least_and_most_buckling_of_a_column_A": [-0.66, 0.65], "volume_per_cation_site_A3": 22.8, "by_element": {"Al": {"coordination": 3.9, "bond_A": 1.898, "bader_charge_e": 2.49}, "Lu": {"coordination": 4.0, "bond_A": 2.159, "bader_charge_e": 1.94}, "N": {"coordination": 3.7, "bond_A": 1.917, "bader_charge_e": -2.4}}}, "gap_eV": {"r²SCAN+rVV10": 3.58, "HSE06": 4.32}}}, "changes": {"from": "AlN, stress-free", "the barrier to uniform reversal by the layered hexagonal structure, in meV per formula unit": {"r²SCAN+rVV10": -23.0, "r²SCAN": -21.4, "PBEsol": -31.4, "LDA": -33.7, "HSE06": -18.8, "methods_agree_on_the_sign": "yes"}, "the barrier on the lowest free path found, in meV per formula unit": {"r²SCAN+rVV10": -18.5, "r²SCAN": -17.8, "PBEsol": -18.7, "LDA": -19.1, "HSE06": -20.4, "methods_agree_on_the_sign": "yes"}, "the polarisation that reverses by the layered hexagonal structure, in μC/cm²": {"r²SCAN+rVV10": -13.2, "r²SCAN": -13.0, "PBEsol": -13.0, "LDA": -13.4, "methods_agree_on_the_sign": "yes"}}, "r²SCAN+rVV10_structure_at_the_top_by_the_layered_hexagonal_structure": {"cell_A": [[10.15, 0.0, 0.0], [0.0, 11.72, 0.0], [0.0, 0.0, 8.618]], "fractional_positions": {"Al": "0.0002 0.0021 0.9696; 0.1605 0.2465 0.9703; 0.9980 0.1628 0.2203; 0.1615 0.4095 0.2120; 0.9954 0.0018 0.4729; 0.1581 0.2482 0.4719; 0.9978 0.1653 0.7220; 0.1567 0.4082 0.7290; 0.0037 0.5032 0.9638; 0.1562 0.7577 0.9700; 0.0037 0.6711 0.2202; 0.1592 0.9228 0.2142; 0.9998 0.5023 0.4791; 0.1558 0.7568 0.4724; 0.9975 0.6680 0.7224; 0.1573 0.9221 0.7280; 0.3278 0.0009 0.9703; 0.5015 0.2444 0.9786; 0.3282 0.1706 0.2127; 0.5020 0.4051 0.2170; 0.5029 0.2439 0.4645; 0.3291 0.1669 0.7301; 0.3291 0.4893 0.9723; 0.5012 0.7546 0.9645; 0.4987 0.9250 0.2211; 0.5056 0.7565 0.4785; 0.5033 0.9213 0.7212; 0.8345 0.2507 0.9630; 0.6700 0.1640 0.2292; 0.6734 0.9981 0.4719; 0.8351 0.2474 0.4793; 0.6692 0.1634 0.7135; 0.8393 0.4188 0.7218; 0.6706 0.5009 0.9663; 0.8417 0.7504 0.9654; 0.8424 0.9173 0.2273; 0.6722 0.4994 0.4764; 0.8398 0.7519 0.4776; 0.6752 0.6719 0.7218; 0.8392 0.9160 0.7155", "Lu": "0.3289 0.0036 0.4723; 0.5079 0.4060 0.7262; 0.3276 0.6682 0.2178; 0.3279 0.4885 0.4675; 0.3283 0.6709 0.7237; 0.6721 0.0000 0.9718; 0.8406 0.4134 0.2214; 0.6700 0.6717 0.2214", "N": "0.9994 0.0040 0.2213; 0.1590 0.2461 0.2159; 0.9985 0.1639 0.4761; 0.1430 0.4048 0.4729; 0.9966 0.0038 0.7230; 0.1621 0.2450 0.7278; 0.9953 0.1657 0.9680; 0.1594 0.4108 0.9702; 0.0195 0.5125 0.2201; 0.1506 0.7645 0.2153; 0.0013 0.6653 0.4772; 0.1470 0.9141 0.4725; 0.0025 0.5024 0.7244; 0.1467 0.7630 0.7288; 0.9996 0.6655 0.9672; 0.1627 0.9223 0.9716; 0.3293 0.0044 0.2108; 0.5009 0.2399 0.2204; 0.3289 0.1871 0.4700; 0.5199 0.4051 0.4622; 0.3277 0.0009 0.7330; 0.5002 0.2253 0.7232; 0.3303 0.1692 0.9742; 0.5028 0.4112 0.9805; 0.3313 0.4763 0.2095; 0.4987 0.7699 0.2213; 0.3296 0.6820 0.4728; 0.5140 0.9159 0.4765; 0.3180 0.4858 0.7328; 0.5163 0.7600 0.7233; 0.3325 0.6653 0.9715; 0.4854 0.9149 0.9675; 0.6703 0.9991 0.2332; 0.8350 0.2334 0.2265; 0.6691 0.1646 0.4721; 0.8362 0.4175 0.4844; 0.6742 0.9996 0.7115; 0.8329 0.2502 0.7173; 0.6703 0.1813 0.9722; 0.8393 0.4164 0.9598; 0.6544 0.4920 0.2168; 0.8522 0.7585 0.2271; 0.6696 0.6665 0.4839; 0.8368 0.9166 0.4728; 0.6838 0.5091 0.7272; 0.8379 0.7532 0.7174; 0.6713 0.6710 0.9602; 0.8526 0.9080 0.9717"}}, "run_times": ["one route's r²SCAN+rVV10 relaxations and elastic bands in our DFT code, with starts and steps from PET-MAD (96 atoms): 783 s on 4 vCPUs (AMD EPYC).", "a search for paths with PET-MAD, and its r²SCAN+rVV10 saddles in our DFT code (96 atoms): 2,561 s on 8 vCPUs (AMD EPYC).", "a search for paths with PET-MAD, and its r²SCAN+rVV10 saddles in our DFT code (96 atoms): 3,766 s on 16 vCPUs (AMD EPYC).", "r²SCAN+rVV10 single points in our DFT code, with a search for lower electronic states and Bader charges (96 atoms): 324 s on 8 vCPUs (AMD EPYC).", "the phases, bands and saddle relaxed again in r²SCAN, in our DFT code, with steps from PET-MAD (96 atoms): 490 s on 4 vCPUs (AMD EPYC).", "r²SCAN single points in our DFT code, with a search for lower electronic states (96 atoms): 78 s on 8 vCPUs (AMD EPYC).", "the phases, bands and saddle relaxed again in PBEsol, in our DFT code, with steps from PET-MAD (96 atoms): 422 s on 4 vCPUs (AMD EPYC).", "PBEsol single points in our DFT code, with a search for lower electronic states (96 atoms): 52 s on 8 vCPUs (AMD EPYC).", "the phases, bands and saddle relaxed again in LDA, in our DFT code, with steps from PET-MAD (96 atoms): 1,587 s on 4 vCPUs (Intel Xeon).", "LDA single points in our DFT code, with a search for lower electronic states (96 atoms): 30 s on 16 vCPUs (AMD EPYC).", "HSE06 single points in our DFT code, with a search for lower electronic states (96 atoms): 48 s on one H200.", "r²SCAN+rVV10 single points in our DFT code, with a search for lower electronic states and Berry phases (96 atoms): 144 s on 8 vCPUs (AMD EPYC).", "r²SCAN single points in our DFT code, with a search for lower electronic states and Berry phases (96 atoms): 112 s on 8 vCPUs (AMD EPYC).", "PBEsol single points in our DFT code, with a search for lower electronic states and Berry phases (96 atoms): 77 s on 8 vCPUs (AMD EPYC).", "LDA single points in our DFT code, with a search for lower electronic states and Berry phases (96 atoms): 56 s on 16 vCPUs (AMD EPYC)."]}